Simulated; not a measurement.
{"material": "A free film of non-polar orthorhombic (Pbcn) ZrO2 with (110) faces, 4 layers of cations thick, at its crystal's own lattice, with 3 × (H2O taken up) on each face of the cell", "series": ["A free film of non-polar orthorhombic (Pbcn) ZrO2 with (110) faces, 4 layers of cations thick, at its crystal's own lattice, with both faces ended alike. What changes is the ending.", "A free film of a compound in the phase non-polar orthorhombic (Pbcn) with (110) faces, 4 layers of cations thick, at its crystal's own lattice, with 3 × (H2O taken up) on each face of the cell. What changes is the compound.", "A free film of non-polar orthorhombic (Pbcn) ZrO2 with (110) faces, 4 layers of cations thick, at its crystal's own lattice, with n × (H2O taken up) on each face of the cell. What changes is the number n."], "method": "Plane-wave PAW DFT in VASP 6.6.1, with static nuclei and a 600 eV cutoff, on a neutral periodic film of Zr16O38H12 with 14 Å of vacuum and a dipole correction. It was cut from the crystal's r²SCAN+rVV10 structure (indexed on a cell of 5.029, 5.615 and 5.183 Å at 90.0°, 90.0° and 90.0°), with a face of 5.183 × 7.538 Å at 90.0°. Energies are on a 2×1 k-mesh that is shifted off Γ. Levels are on a 2×2 one with Γ, which can miss a band's edge, and so are HSE06's energies, as differences from r²SCAN+rVV10's. One-shot HSE06 is HSE06's energy and levels on r²SCAN+rVV10's orbitals, without self-consistency. There is no vibrational energy, substrate or electrode. The learned potential PET-MAD, with an electrostatic term of ours, relaxed 633 arrangements of a face on 1 cut of the crystal, with the inside held, and then 48 whole films. It also relaxed 10 starts made from the forms that like films take at another thickness or strain, in a smaller cell or in a like compound. With steps from PET-MAD, r²SCAN+rVV10 relaxed 4 structures, and this is the lowest that keeps the phase. The others ended -0.29, -0.94 and -0.94 eV from it. No larger cell was searched, and no other phase unless this film or a like one fell into it. Every atom was free, with no symmetry. The other functionals' values are single points on that structure and on its crystal's. By our own marks, a film keeps its phase if at most a twentieth of its middle layers' bonds break, as few are new, and as vectors they lie within 0.35 Å of the crystal's on average. A bond that moves by over 1.2 Å counts as broken.", "known_errors": ["r²SCAN+rVV10's adsorption energies of water, with no vibrations, against 10 heats measured on oxides' powders: 39% off on average (our mark is 25%), and 10 are too large in size; the changes between them are 59% off (mark 50%), and 26 of 33 go the right way. This missed our marks.", "r²SCAN+rVV10's adsorption energies of water and ammonia, with no vibrations, against 6 from thermal desorption off single faces of TiO2 and MgO: 24% off on average (our mark is 25%), and 5 are too large in size; the changes between them are 40% off (mark 50%), and 6 of 6 go the right way. This met our marks.", "r²SCAN+rVV10's surface energies with water, against 7 measured on powders: 62% off on average (our mark is 25%), and 0 are too large in size; the changes between them are 92% off (mark 50%), and 13 of 17 go the right way. This missed our marks.", "The crystals' ionisation energies in HSE06, one-shot or self-consistent, against 9 from photoemission on oxides and GaN: 7% off on average (our mark is 10%), and 3 are too large in size; the changes between them are 71% off (mark 50%), and 24 of 27 go the right way. This missed our marks.", "A search with twice the effort, from another seed, found a lower form, by over 0.02 J/m², in 3 of 34 films with an ending or moved ions that keep their phase. The largest gain was 0.09 J/m², or 8% of their mean surface energy.", "The records give the forms so found, but a film with no such start may have missed as much.", "With hydrogen on the faces, the levels depend on which of several nearly tied arrangements is lowest. In 33 of our first 94 watered films with several forms, those within 0.1 eV of each other differed by over 0.5 eV in the vacuum's step, and by up to 1.9 eV, or 30% of an ionisation energy.", "In PBEsol, Quantum ESPRESSO's energies for each area differ from VASP's by 1.1% on average, in 82 of our bare films.", "On average over the 319 of our bare ZrO2 films that had both, one-shot HSE06 differs from self-consistent HSE06 by 0.2% in the energy for each area, +0.05 eV (+0.6%) in the ionisation energy and +0.12 eV (+2.4%) in the gap."], "doubts": ["Some of these results are doubtful; see the notes after them."], "thickness_at_the_crystal's_density_nm": 1.5, "r²SCAN+rVV10_phase": "Of the 60 bonds that its middle has as cut, it has broken 0, and it has made 0 new. As vectors they lie 0.24 Å from the crystal's. The coordination there is 6.1. So it keeps its phase. It is only metastable, as another film that was found lies 0.94 eV a cell (59 meV per cation) lower in r²SCAN+rVV10, at the same lattice. Of the 60 bonds that that one's middle has as cut, it has broken 0, and it has made 10 new. As vectors they lie 0.40 Å from the crystal's. The coordination there is 6.5. So it has left its phase, as it was cut. Of the compound's crystals that we calculated, each turned and strained to fit, the nearest to its middle is polar orthorhombic (Pca2₁), with the atoms a root-mean-square 0.08 Å off, and the next is non-polar orthorhombic (Pbcn), at 0.31 Å.", "energies": {"about": "The film's energy over that of its crystal and the gases, for the area of its two faces, so it's their mean. The cell takes up 6 H2O, as free molecules at 0 K.", "surface_energy_J_per_m2": {"r²SCAN+rVV10": -0.313, "r²SCAN": -0.332, "PBEsol": -0.391, "LDA": -0.644, "one-shot HSE06": -0.194}, "the_compound's_usual_phase": "monoclinic (P2₁/c)", "the_film's_energy_over_that_phase's_crystal_and_the_gases_meV_per_cation": {"r²SCAN+rVV10": 47.1, "r²SCAN": 24.7, "PBEsol": 40.3, "LDA": 1.8, "one-shot HSE06": 49.5}, "its_own_crystal's_part_of_that_meV_per_cation": {"r²SCAN+rVV10": 142.5, "r²SCAN": 125.9, "PBEsol": 159.5, "LDA": 198.1, "one-shot HSE06": 108.6}, "coverage": "7.68 × (H2O taken up) per nm²", "energy_of_the_change_from_the_bare_film_eV": {"for": "each (H2O taken up)", "r²SCAN+rVV10": -1.603, "r²SCAN": -1.476, "PBEsol": -1.395, "LDA": -1.71, "one-shot HSE06": -1.327, "methods_agree_on_the_sign": "yes"}}, "r²SCAN+rVV10_stress": {"about": "The film's stress beyond its crystal's, as the mean of its two faces. It's positive where a face would shrink, and x is along the cell's first axis.", "surface_stress_N_per_m": {"xx": 3.06, "yy": 3.98, "xy": 2.26}}, "levels_eV": {"the_top's_vacuum_over_the_bottom's": {"r²SCAN+rVV10": 0.0, "r²SCAN": 0.0, "PBEsol": 0.0, "LDA": 0.0}, "about_the_edges": "Against the vacuum beside each face. The film's own edges are its last filled and first empty levels, wherever in the film they lie. The crystal's edges are those of the bulk, placed by the mean potential at the middle layers' cations, so they leave out surface states and confinement.", "the_film's_own_edges": {"r²SCAN+rVV10": {"top": {"ionisation_energy": 7.14, "electron_affinity": 2.39}, "bottom": {"ionisation_energy": 7.15, "electron_affinity": 2.39}, "gap": 4.76}, "one-shot HSE06": {"top": {"ionisation_energy": 7.89, "electron_affinity": 1.89}, "bottom": {"ionisation_energy": 7.89, "electron_affinity": 1.9}, "gap": 5.99}}, "the_crystal's_edges": {"r²SCAN+rVV10": {"top": {"ionisation_energy": 7.33, "electron_affinity": 2.24}, "bottom": {"ionisation_energy": 7.33, "electron_affinity": 2.25}, "gap": 5.08}, "one-shot HSE06": {"top": {"ionisation_energy": 8.08, "electron_affinity": 1.74}, "bottom": {"ionisation_energy": 8.08, "electron_affinity": 1.75}, "gap": 6.34}}, "change_in_the_crystal's_ionisation_energy_from_the_bare_film_as_the_faces'_mean": {"r²SCAN+rVV10": 0.73, "one-shot HSE06": 0.72, "methods_agree_on_the_sign": "yes"}}, "r²SCAN+rVV10_structure": {"about": "Coordinations are Hoppe's effective ones, with their weighted bond lengths. An anion's charge is Bader's, with its hydrogens'. A face's anions are those down to 1.2 Å under its outer layer of cations.", "space_group_within_0.05_A": "P-1", "its_cut_leaves_two_like_faces": true, "the_crystal": {"coordination": 5.7, "bond_A": 2.096, "bader_charge_e": 2.69, "anions": ["8 O on 3 cations at 2.11 Å, -1.34 e"]}, "layers_of_cations_from_the_top": {"coordination": [5.8, 6.1, 6.1, 5.8], "bond_A": [2.115, 2.129, 2.129, 2.115], "bader_charge_e": [2.69, 2.68, 2.68, 2.69]}, "spacings_between_them_A": [3.629, 3.663, 3.628], "their_changes_from_the_crystal's_percent": [-3.1, -2.2, -3.1], "each_face's_anions_and_any_foreign_ones_inside": {"top": ["5 O on 3 cations at 2.13 Å, -1.33 e", "1 O on 4 cations at 2.20 Å, -1.36 e", "2 OH on 1 cation at 2.01 Å, -0.67 e", "1 OH on 2 cations at 2.18 Å, -0.70 e", "1 OH on 3 cations at 2.32 Å, -0.72 e", "1 OH2 on 0 cations, -0.00 e"], "bottom": ["5 O on 3 cations at 2.13 Å, -1.33 e", "1 O on 4 cations at 2.20 Å, -1.36 e", "2 OH on 1 cation at 2.01 Å, -0.67 e", "1 OH on 2 cations at 2.18 Å, -0.70 e", "1 OH on 3 cations at 2.32 Å, -0.72 e", "1 OH2 on 0 cations, -0.00 e"]}, "cell_A": [[5.183, 0.0, 0.0], [0.0, 7.538, 0.0], [0.0, 0.0, 31.6]], "fractional_positions": {"H": "0.3544 0.3730 0.7777; 0.1550 0.9195 0.7776; 0.6403 0.6417 0.7768; 0.6036 0.8418 0.7741; 0.6987 0.1621 0.7376; 0.9227 0.7306 0.7342; 0.0789 0.0562 0.2658; 0.3020 0.6248 0.2624; 0.3981 0.9454 0.2258; 0.3613 0.1455 0.2231; 0.8464 0.8676 0.2224; 0.6475 0.4143 0.2223", "O": "0.7385 0.7524 0.7777; 0.2879 0.9779 0.7614; 0.4130 0.4585 0.7574; 0.6719 0.1056 0.7106; 0.0345 0.7198 0.7085; 0.1520 0.2468 0.6897; 0.5150 0.7476 0.6879; 0.6354 0.4410 0.6635; 0.0467 0.9552 0.6467; 0.1040 0.5369 0.6389; 0.5418 0.0260 0.6364; 0.5817 0.6718 0.5950; 0.0150 0.2295 0.5933; 0.0711 0.7756 0.5771; 0.4977 0.2830 0.5755; 0.5737 0.9739 0.5435; 0.9790 0.4817 0.5347; 0.0649 0.0493 0.5239; 0.4641 0.5692 0.5202; 0.5373 0.2171 0.4797; 0.9367 0.7378 0.4760; 0.0223 0.3048 0.4651; 0.4279 0.8128 0.4565; 0.5036 0.5036 0.4244; 0.9304 0.0110 0.4227; 0.9862 0.5573 0.4066; 0.4197 0.1145 0.4049; 0.4590 0.7607 0.3635; 0.8976 0.2500 0.3610; 0.9542 0.8313 0.3532; 0.3663 0.3457 0.3365; 0.4862 0.0390 0.3120; 0.8492 0.5398 0.3102; 0.9668 0.0668 0.2914; 0.3293 0.6809 0.2894; 0.5891 0.3283 0.2425; 0.7136 0.8090 0.2385; 0.2632 0.0348 0.2223", "Zr": "0.3084 0.9773 0.6977; 0.3142 0.5025 0.6968; 0.8273 0.2158 0.6511; 0.8107 0.7260 0.6455; 0.2763 0.0193 0.5864; 0.2688 0.5020 0.5798; 0.7665 0.7453 0.5350; 0.7794 0.2377 0.5305; 0.2215 0.5488 0.4694; 0.2344 0.0413 0.4649; 0.7322 0.2845 0.4201; 0.7247 0.7674 0.4136; 0.1903 0.0602 0.3545; 0.1736 0.5705 0.3488; 0.6871 0.2841 0.3031; 0.6927 0.8094 0.3023"}}, "notes_on_the_results": {"doubts": ["ZrO2's free Pbcn crystal isn't quite a minimum in r²SCAN+rVV10. ", "Any faces with which it leaves its phase are passed over, so its faces needn't be those that it has at other thicknesses.", "The bare film that its change counts from is only metastable, 0.07 J/m² over one that has left the phase, in r²SCAN+rVV10.", "No barrier towards the lower film was calculated, so this one may only rest on a shoulder on the way there.", "Some of its molecules are on no cation, and can turn at little cost, so its levels and the vacuum's step are those of just one of many nearly tied arrangements."]}, "run_times": ["a crystal's r²SCAN+rVV10 relaxation in VASP, with steps from PET-MAD, 10 runs (12 to 24 atoms): 274 to 1,537 s each on 16 vCPUs (AMD EPYC, Intel Xeon).", "a search of the faces with the learned potential PET-MAD, 5 runs (48 to 66 atoms): 299 to 514 s each on 16 vCPUs (AMD EPYC, Intel Xeon).", "a film's r²SCAN+rVV10 relaxation in VASP, with steps from PET-MAD, 8 runs (48 to 66 atoms): 686 to 2,228 s each on 16 vCPUs (AMD EPYC, Intel Xeon).", "relaxations with the learned potential PET-MAD, 3 runs (48 to 66 atoms): 52 to 164 s each on 8 vCPUs (AMD EPYC, Intel Xeon).", "a film's single points in VASP, in r²SCAN+rVV10, r²SCAN, PBEsol and the LDA, with Bader's charges by critic2, 2 runs (48 to 66 atoms): 467 to 939 s each on 16 vCPUs (AMD EPYC, Intel Xeon).", "a film's one-shot HSE06 single point in VASP, after one in r²SCAN+rVV10, 2 runs (48 to 66 atoms): 1,118 to 1,733 s each on 16 vCPUs (AMD EPYC, Intel Xeon).", "a crystal's single points in VASP, in r²SCAN+rVV10, r²SCAN, PBEsol and the LDA, with Bader's charges by critic2 (12 atoms): 157 s on 8 vCPUs (Intel Xeon).", "a crystal's one-shot HSE06 single point in VASP, after one in r²SCAN+rVV10, 3 runs (12 atoms): 168 to 199 s each on 8 vCPUs (AMD EPYC, Intel Xeon).", "a crystal's single points in VASP, in r²SCAN+rVV10, r²SCAN, PBEsol and the LDA, with Bader's charges by critic2, 2 runs (12 atoms): 179 to 256 s each on 16 vCPUs (AMD EPYC).", "a film's HSE06 single point in VASP, after one in r²SCAN+rVV10 (48 atoms): 4,235 s on 32 vCPUs (AMD EPYC).", "a crystal's HSE06 single point in VASP, after one in r²SCAN+rVV10 (12 atoms): 1,324 s on 32 vCPUs (AMD EPYC).", "a crystal's r²SCAN+rVV10 relaxation in VASP, with steps from PET-MAD, 2 runs (12 atoms): 330 to 446 s each on 8 vCPUs (Intel Xeon).", "a molecule's r²SCAN+rVV10 relaxation in VASP, and its single points in the other functionals (3 atoms): 457 s on 16 vCPUs (AMD EPYC)."]}